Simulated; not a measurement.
{"formula": "Ba3Ge4Si2", "space_group": "C2/m", "property": "optical response and colour of a metal", "method": {"name": "r²SCAN", "program": "dft", "known_error": "In our tests on 21 metals, its reflectance near 633 nm missed the measured one by 4 percentage points in the median, but by 19 to 28 in copper, TiN and AuAl₂, and in an earlier test by 38 in VN."}, "notes": ["The spectrum is that of independent particles, without local fields or spin–orbit coupling. The free electrons' damping isn't calculated, but taken as 0.1 eV. The transitions between bands are smeared by 0.1 eV, and their lifetimes, which would smooth peaks and dips, are left out.", "A reflectance is a flat surface's at normal incidence, and the colour is that of its mirror reflection in daylight. They and ε are means over polarisations. The film is free-standing and has that mean ε, and the sunlight is AM1.5G. The sphere is far smaller than the wavelength, and a value for a range is a mean over photon energy.", "The lowest plasmon is taken as the first energy at which ε₁ rises through zero with an ε₂ under 2, or under 5 if that zero is sharp. The strongest peak of energy loss can lie far higher. Over 8 eV ε₁ often grazes zero, so the plasmon can be many eV wide, and another zero could have counted. Its energy hasn't been tested against measurement."], "values": {"unscreened_plasma_energy_of_free_electrons_eV": 2.53, "least_unscreened_plasma_energy_over_polarisations_eV": 1.95, "polarisation_of_plasmon_and_onset": "in the direction in which the crystal conducts best", "lowest_plasmon_eV": 11.57, "interband_onset_eV": null, "reflectance_percent": {"450 nm": 43, "550 nm": 41, "633 nm": 39, "650 nm": 38}, "permittivity_at_633_nm": {"ε1": 13, "ε2": 10}, "interband_ε2": {"0.5 eV": 13, "0.75 eV": 9.7, "1 eV": 11, "1.25 eV": 9.3, "1.5 eV": 9.1, "2 eV": 11, "3 eV": 16, "5 eV": 8.4}, "colour_CIELAB": {"L*": 70, "a*": -1, "b*": -2, "C*": 3}, "sunlight_absorbed_by_an_opaque_piece_percent": 60, "daylight_through_a_10_nm_film_percent": 31, "width_of_hyperbolic_range_eV": 0.0, "absorption_of_a_small_sphere_in_water_um2_per_um3": {"400 to 700 nm": 10, "700 to 1350 nm": 5.4}, "mean_interband_ε2_from_800_to_2500_nm": 10}, "structure": {"cell": {"a": 13.228, "b": 4.063, "c": 9.538, "beta": 98.83}, "sites": [["Ba", "2a", 0, 0, 0], ["Ba", "4i", 0.3578, 0, 0.3506], ["Ge", "4i", 0.083, 0, 0.3481], ["Ge", "4i", 0.3003, 0, 0.978], ["Si", "4i", 0.3428, 0, 0.7357]], "relaxed_in": "r²SCAN", "starting_structure": "a calculated one from the Alexandria database"}, "ground_state": {"method": "r²SCAN", "program": "dft", "energy_above_hull_meV_per_atom": 52, "magnetic_order": "none"}, "notes_on_the_results": {"notes": ["The free electrons' plasma energy is 2.53 eV (3.4 along b, 2.0 at 19° from a and 1.9 at 10° from c). The plasmon is given for light polarised in the direction in which the crystal conducts best. That polarisation's ε₁ first rises through zero at 0.83 eV, but with an ε₂ of 6.9 that is too damped to count as a plasmon. The lowest zero that is sharp, or has little loss, is the plasmon at 11.57 eV.", "Up to 8 eV, the mean ε₂ of the transitions between bands has a local peak of 16 at 3.0 eV. For light polarised in the direction in which the crystal conducts best, the ε₂ of the transitions between bands is already over 1 at 0.3 eV, the lowest energy that is looked at, so no onset is given. A clear window, in which it stays under 1 just above the plasmon, is looked for only where the plasmon lies under 5 eV.", "At 633 nm, by axis, ε is 8.8 + 7.6i at 46° from a, 12 + 11i at 37° from c and 17 + 13i along b. Depending on the polarisation, the reflectance runs from 33 to 44%, a contrast of 11 points.", "Between 0.5 and 5 eV, a small sphere of it in water absorbs with its most prominent peak at 0.76 eV, where its cross-section for each volume is 6.9 μm² per μm³ and ε is −3.2 + 7.9i for the polarisation that absorbs most. By 5 eV that cross-section has risen further, to 59. The sphere's plasmon needs ε₁ near −3.5 and a small ε₂.", "From 3.21 eV to 5.41 eV, ε₁ is negative for one polarisation and positive for another, and that is the widest of several such stretches. But to count as hyperbolic it has to be larger in size than ε₂ in both, and no such range is 0.05 eV wide. Within that stretch it comes nearest at 4.53 eV, where ε is −5.0 + 9.8i along b and 4.7 + 9.2i at 37° from a."]}, "run_times": {"this_property": ["r²SCAN single point with independent-particle optics (9 atoms, 240 k-points, 133 bands, k·p interpolation between the k-points): 1.8 min on 4 vCPUs (AMD EPYC)."]}}